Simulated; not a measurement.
{"formula": "ZnS", "space_group": "P6_3mc", "property": "shifts of the vibrations at Γ with pressure", "method": {"name": "harmonic modes at Γ, from force constants by perturbation theory in r²SCAN, in cells with 2% less and more volume, with the shape and atoms relaxed", "program": "The DFT code, with our own scripts for the modes and their slopes", "known_error": "In our tests on 14 insulators without moments, half of 62 measured slopes, all under 10 cm⁻¹ per GPa, were met within 0.4, and nine in ten within 1.1."}, "notes": ["A Grüneisen parameter is −d ln ν/d ln V, and a slope is that times the frequency over the bulk modulus, both at zero pressure and 0 K.", "In our tests, two codes' Grüneisen parameters differed by up to 0.15 for lines above 170 cm⁻¹, and mostly by up to 0.4 for those from 90 to 150, and none under 90 was compared. For a line near 90 cm⁻¹ that pressure softens fast, they were −5.9 and −4.4.", "Polar modes are taken at their transverse frequencies.", "The remaining notes are on the crystal's structure and ground state.", "The gap in r²SCAN is typically 20 to 30% too narrow, by our tests."], "structure": {"cell": {"a": 3.809, "c": 12.466}, "sites": [["Zn", "2a", 0, 0, 0], ["Zn", "2b", "1/3", "2/3", 0.2499], ["S", "2a", 0, 0, 0.1871], ["S", "2b", "1/3", "2/3", 0.4375]], "relaxed_in": "r²SCAN", "starting_structure": "a measured one from the Crystallography Open Database"}, "values": {"highest_mode_slope_cm-1_per_GPa": 5.3, "highest_mode_gruneisen_parameter": 1.22, "least_gruneisen_parameter_of_modes_from_50_cm-1": -1.1, "modes": [{"frequency_cm-1": 57, "symmetry": "E2", "allowed_in": "Raman", "gruneisen_parameter": -0.7, "slope_cm-1_per_GPa": -0.5, "kinetic_energy_and_motion": "Zn 72%, S 28%"}, {"frequency_cm-1": 58, "symmetry": "E2", "allowed_in": "Raman", "gruneisen_parameter": -0.6, "slope_cm-1_per_GPa": -0.5, "kinetic_energy_and_motion": "Zn 72%, S 28%"}, {"frequency_cm-1": 72, "symmetry": "E1", "allowed_in": "Raman and infrared", "gruneisen_parameter": -1.1, "slope_cm-1_per_GPa": -1.0, "kinetic_energy_and_motion": "Zn 76%, S 24%"}, {"frequency_cm-1": 141, "symmetry": "B1", "allowed_in": "neither Raman nor infrared", "gruneisen_parameter": 1.1, "slope_cm-1_per_GPa": 1.9, "kinetic_energy_and_motion": "Zn 79%, S 21%"}, {"frequency_cm-1": 143, "symmetry": "B1", "allowed_in": "neither Raman nor infrared", "gruneisen_parameter": 1.1, "slope_cm-1_per_GPa": 2.0, "kinetic_energy_and_motion": "Zn 79%, S 21%"}, {"frequency_cm-1": 196, "symmetry": "A1", "allowed_in": "Raman and infrared", "gruneisen_parameter": 0.91, "slope_cm-1_per_GPa": 2.3, "kinetic_energy_and_motion": "Zn 97%"}, {"frequency_cm-1": 272, "symmetry": "A1", "allowed_in": "Raman and infrared", "gruneisen_parameter": 1.84, "slope_cm-1_per_GPa": 6.4, "kinetic_energy_and_motion": "S 67%, Zn 33%; stretches Zn–S"}, {"frequency_cm-1": 274, "symmetry": "E1", "allowed_in": "Raman and infrared", "gruneisen_parameter": 1.75, "slope_cm-1_per_GPa": 6.1, "kinetic_energy_and_motion": "S 67%, Zn 33%; stretches Zn–S"}, {"frequency_cm-1": 277, "symmetry": "E2", "allowed_in": "Raman", "gruneisen_parameter": 1.81, "slope_cm-1_per_GPa": 6.4, "kinetic_energy_and_motion": "S 72%, Zn 28%; stretches Zn–S"}, {"frequency_cm-1": 282, "symmetry": "E2", "allowed_in": "Raman", "gruneisen_parameter": 1.79, "slope_cm-1_per_GPa": 6.4, "kinetic_energy_and_motion": "S 72%, Zn 28%; stretches Zn–S"}, {"frequency_cm-1": 285, "symmetry": "E1", "allowed_in": "Raman and infrared", "gruneisen_parameter": 1.83, "slope_cm-1_per_GPa": 6.7, "kinetic_energy_and_motion": "S 75%, Zn 25%; stretches Zn–S"}, {"frequency_cm-1": 339, "symmetry": "A1", "allowed_in": "Raman and infrared", "gruneisen_parameter": 1.38, "slope_cm-1_per_GPa": 5.9, "kinetic_energy_and_motion": "S 97%; stretches Zn–S"}, {"frequency_cm-1": 339, "symmetry": "B1", "allowed_in": "neither Raman nor infrared", "gruneisen_parameter": 1.19, "slope_cm-1_per_GPa": 5.2, "kinetic_energy_and_motion": "S 79%, Zn 21%; stretches Zn–S"}, {"frequency_cm-1": 340, "symmetry": "B1", "allowed_in": "neither Raman nor infrared", "gruneisen_parameter": 1.22, "slope_cm-1_per_GPa": 5.3, "kinetic_energy_and_motion": "S 80%, Zn 20%; stretches Zn–S"}], "bulk_modulus_GPa": 78, "percent_change_of_axes_for_1_percent_of_volume": {"a": 0.34, "c": 0.32}}, "measured": ["Measured on ZnS (β, F-43m): bulk modulus 76.6 GPa.", "Measured on ZnS (zincblende, F-43m): bulk modulus 77 GPa (low-temperature limit).", "Measured on ZnS (4-coordinated): bulk modulus 75 GPa."], "ground_state": {"method": "r²SCAN", "program": "dft", "energy_above_hull_meV_per_atom": 0, "magnetic_order": "none"}, "notes_on_the_results": {"notes": ["A separate calculation of its harmonic spectrum, by frozen waves, found no imaginary mode at its own wavevectors."]}, "run_times": {"this_property": ["r²SCAN relaxation in a fixed cell, 5 runs (8 atoms, 300 k-points): from 9 s (1 step) to 17 s (3 steps) on 4 vCPUs (AMD EPYC), summing to 64 s.", "r²SCAN DFPT Γ-point phonons with their ground state, 3 runs (8 atoms, 147 k-points): 14 to 17 s each on 16 vCPUs (AMD EPYC), summing to 47 s.", "Together these used 17 vCPU-minutes."]}}